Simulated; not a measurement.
{"step": "cyclo[C(C(CH3)2)CHCHC(CH3)(O)CHCH]* → cyclo[C(C(CH2)(CH3))CHCHC(CH3)(O)CHCH]* + H*", "face": "Ru(10-11)", "about": "Part of a network of reactions for the thermal atomic layer deposition of Ru on itself. The slab was cut from the crystal at rev-vdW-DF2's lattice (a = 2.711, c = 4.276 Å), and is 6.5 Å thick, with its lowest 50% of atoms held. In rev-vdW-DF2 its surface energy is 10% above that of the lowest face that was tried, (0001). In rev-vdW-DF2's tests of this slab with Cl, CO and an adatom, a finer k-mesh than the energies' moved an energy of adsorption by up to 0.02 eV (1.0%), a wider cell (where the site was the same) by 0.008 eV (0.4%), and more held layers by 0.09 eV (4.8%), where the percentages are of those energies' mean size.", "method": "Plane-wave PAW DFT in our DFT code. rev-vdW-DF2 made the structures and vibrations, from starts that learned potentials proposed, and r²SCAN+rVV10, optB88-vdW and RPBE are single points on those structures. optB88-vdW is close kin to rev-vdW-DF2, so their agreement shows little, and RPBE has no dispersion, so it binds large fragments too weakly. A star marks what is adsorbed. Each fragment is alone in its cell on a clean face, where a film that grows is crowded and rough. Energies are electronic, with no zero-point energy unless they say so. The slab is Ru96, with its lowest 48 atoms held, in a cell of 1.59 nm² by 25 Å, with a dipole correction. Its k-mesh is 2×2 shifted for structures and 2×2 shifted for energies, which are extrapolated from a Gaussian smearing of 0.2 eV. Each energy had a search for lower electronic states. rev-vdW-DF2's also tested for a magnet, and the other methods have spin only where it found one. Wavenumbers are with the slab held still, so by the reduced mass the stretch of a bond to one of its atoms is too low, by up to about half where that atom is much the lighter. Reactants and products are each at their lowest found, and apart, from runs that aren't among those timed here. Atoms count as bonded within 1.22 times the sum of their covalent radii plus 0.1 Å, and hollows of different stacking aren't told apart.", "search": "The learned potential PET-MAD began 18 scans and 40 guesses with the bonds half made, and refined the lowest, which it also tried at 24 other places. Another learned potential climbed from 32 copies of the lowest tops. DFT tried 3 of the lowest paths, and a lower one may exist. Moves between sites and conformers are taken to be faster than the step. One calculator jumped between all these structures, which is the likely cause of any warning on its trajectory's energy.", "known_errors": ["Against 15 barriers of small molecules on Ru, Rh, Ir and NiAl, derived from measurements (three are those of functionals that match molecular beams, one of them RPBE), the mean absolute error was 0.41 eV (46% of the mean size) in rev-vdW-DF2, 0.50 (55%) in r²SCAN+rVV10, 0.35 (39%) in optB88-vdW and 0.16 (18%) in RPBE. On average rev-vdW-DF2 put the 7 from the gas 0.56 eV (77%) too low, the 5 splittings on the surface 0.29 eV (31%) too low and the 3 recombinations 0.28 eV (22%) too high. In rev-vdW-DF2, 29 differences between them of over 0.2 eV (0.87 on average) were 58% off, and 86% had the right sign. So rev-vdW-DF2 missed our pass mark (0.2 eV and 25%, with differences under 50% off and 85% right in sign). RPBE met it. Trends between faces are barely tested. No measured case had a halogen, a precursor or a large ligand, or was on Mo or a silicide.", "A random 162 steps were searched again on PET-MAD alone, about three times as hard and from another seed. In rev-vdW-DF2 its top was over 0.1 eV lower (about 14% of a typical barrier) in 24, and that much higher in 11. Only 10 of the lower ones were converged saddles that lead to the products, and those were at most 0.5 eV lower.", "As a test of the program alone, VASP made r²SCAN+rVV10 single points on the same structures for 1099 steps of smaller fragments without spin. Its barriers differed from our DFT code's by a mean 0.004 eV (0.6% of their mean size), and by at most 0.03."], "outcome": "The top is a saddle that was converged on DFT's forces, with a negative curvature along its mode. DFT relaxations from its two sides gave the structures before and after it. Those could stop at 0.05 eV/Å, so either may be a shelf and no true minimum.", "top_above_the_reactants_eV": {"rev-vdW-DF2": 0.4, "r²SCAN+rVV10": 0.42, "optB88-vdW": 0.48, "RPBE": 0.49, "range": "0.09 eV, 20% of their mean size (0.08 eV without RPBE)"}, "reaction_energy_eV": {"rev-vdW-DF2": -0.52, "r²SCAN+rVV10": -0.58, "optB88-vdW": -0.44, "RPBE": -0.39, "range": "0.19 eV, 39% of their mean size (0.14 eV without RPBE)", "signs": "agree"}, "rates": {"about": "By transition-state theory, at kT/h over the highest in free energy of the top and the two sides, with no tunnelling, diffusion or count of equivalent paths. Where two fragments meet, a constant is per site, and is to be multiplied by both coverages. The adsorbate's atoms vibrate harmonically on a rigid slab, with imaginary modes and those under 50 cm⁻¹ raised to that, which understates the entropy of what is loosely bound.", "°C": [200, 300, 400], "forward": {"rev-vdW-DF2_zero_point_change_to_the_top_eV": -0.14, "rev-vdW-DF2_prefactor_over_the_top_at_300_°C_per_s": "6.7e+12", "log10_rate_constant_per_s": {"rev-vdW-DF2": [10.1, 10.6, 11.0], "r²SCAN+rVV10": [9.9, 10.4, 10.8], "optB88-vdW": [9.1, 9.8, 10.3], "RPBE": [9.1, 9.8, 10.3], "range": [1.0, 0.8, 0.7], "range_without_RPBE": [1.0, 0.8, 0.7]}}, "backward": {"rev-vdW-DF2_zero_point_change_to_the_top_eV": -0.01, "rev-vdW-DF2_prefactor_over_the_top_at_300_°C_per_s": "1.4e+13", "log10_rate_constant_per_s": {"rev-vdW-DF2": [3.4, 5.1, 6.4], "r²SCAN+rVV10": [2.6, 4.5, 5.8], "optB88-vdW": [3.4, 5.1, 6.4], "RPBE": [3.8, 5.5, 6.7], "range": [1.2, 1.0, 0.9], "range_without_RPBE": [0.8, 0.6, 0.6]}}}, "in_rev-vdW-DF2": {"apart": {"cyclo[C(C(CH3)2)CHCHC(CH3)(O)CHCH]*": "C to 1 Ru (×6); O to 2 Ru", "cyclo[C(C(CH2)(CH3))CHCHC(CH3)(O)CHCH]*": "C to 1 Ru (×6); C to 2 Ru; O to 2 Ru", "H*": "H to 3 Ru"}, "along_the_path": {"before": {"eV_against_the_top_on_the_structures_mesh": -0.4, "parting_C6–H8_Å": 1.13, "bonded": "C to 1 Ru (×6); O to 2 Ru"}, "top": {"eV_against_the_top_on_the_structures_mesh": 0.0, "parting_C6–H8_Å": 1.5, "bonded": "C to 1 Ru (×6); H to 1 Ru; O to 2 Ru; C to 2 Ru"}, "after": {"eV_against_the_top_on_the_structures_mesh": -0.83, "parting_C6–H8_Å": 3.14, "bonded": "C to 1 Ru (×6); H to 2 Ru; O to 2 Ru; C to 2 Ru"}}, "at_the_top": {"bonds_to_the_slab_Å": {"C5–Ru(s)": [2.3], "C6–Ru(s)": [2.31], "H8–Ru(s)": [1.67], "C10–Ru(s)": [2.16], "C11–Ru(s)": [2.3], "C13–Ru(s)": [2.22], "O20–Ru(s)": [2.03, 2.22], "C21–Ru(s)": [2.13, 2.54], "C23–Ru(s)": [2.29]}, "own_bonds_Å": {"C1–C5": 1.52, "C5–C6": 1.49, "C5–C10": 1.46, "C10–C11": 1.47, "C11–C13": 1.43, "C13–C15": 1.53, "C15–C16": 1.53, "C15–O20": 1.46, "C15–C21": 1.52, "C10–C23": 1.47, "C21–C23": 1.46}, "bader_charge_e": -1.06, "bader_charges_e": {"C1": 0.02, "C5": -0.07, "C6": -0.12, "C10": -0.09, "C11": -0.12, "C13": -0.13, "C15": 0.48, "C16": 0.02, "O20": -0.95, "C21": -0.17, "C23": -0.15}, "work_function_eV": {"clean": 5.2, "with_it": 4.33}, "d_band_centre_of_the_bonded_atoms_when_clean_eV": -1.37, "largest_move_of_a_slab_atom_Å": 0.16, "wavenumbers_cm-1": "958i 75 101 123 167 192 205 220 235 253 270 299 320 339 347 372 403 445 450 518 526 536 543 576 623 654 701 783 785 810 815 843 880 900 927 984 1002 1008 1021 1034 1068 1079 1108 1126 1160 1195 1233 1261 1288 1331 1334 1347 1353 1405 1412 1425 1429 1433 1439 1888 2598 2844 2892 2937 2939 2973 3002 3009 3015 3020 3024 3093", "structure_Å": "C1 0.00 0.00 2.85; H2 -0.04 0.13 3.95; H3 -0.08 -1.07 2.63; H4 0.99 0.33 2.50; C5 -1.15 0.75 2.21; C6 -2.45 0.03 2.32; H7 -3.35 0.65 2.40; H8 -2.88 -1.23 1.61; H9 -2.43 -0.67 3.18; C10 -1.07 2.19 2.05; C11 0.20 2.90 2.18; H12 1.04 2.35 2.61; C13 0.29 4.33 2.14; H14 1.17 4.77 2.63; C15 -0.95 5.22 2.26; C16 -1.19 5.64 3.71; H17 -2.06 6.31 3.77; H18 -0.31 6.17 4.10; H19 -1.37 4.75 4.34; O20 -0.71 6.46 1.52; C21 -2.16 4.49 1.69; H22 -3.14 4.99 1.98; C23 -2.23 3.04 1.72; H24 -3.24 2.61 1.87; Ru(s) -0.73 1.44 0.06; Ru(s) -2.51 -0.61 0.11; Ru(s) 0.96 3.64 0.14; Ru(s) 0.07 6.08 -0.31; Ru(s) -1.94 7.70 0.15; Ru(s) -1.69 3.94 -0.31; Ru(s) -3.73 5.61 0.03"}}, "notes": ["Whatever has over nine atoms other than H is in a wider cell than the rest. Each energy is taken against its own cell's clean slab."], "run_times": ["a search for a fragment's poses with the learned potential PET-MAD (120 atoms): 805 s on 16 vCPUs (Intel Xeon).", "a search for a step's saddles with the learned potential PET-MAD (120 atoms): 1,765 s on 16 vCPUs (Intel Xeon).", "rev-vdW-DF2 search for a saddle and its ends in our DFT code, with the learned potential PET-MAD choosing the steps (120 atoms): 6,115 s on 16 vCPUs (Intel Xeon).", "rev-vdW-DF2 relaxation of a slab in our DFT code (96 atoms): 107 s on 16 vCPUs (Intel Xeon).", "rev-vdW-DF2 single point on a slab in our DFT code, with a search for lower electronic states, 3 runs (96 to 120 atoms): 45 to 1,429 s each on 16 vCPUs (AMD EPYC, Intel Xeon).", "r²SCAN+rVV10 single point on a slab in our DFT code, with a search for lower electronic states, 2 runs (96 to 120 atoms): 276 to 422 s each on 16 vCPUs (AMD EPYC, Intel Xeon).", "optB88-vdW single point on a slab in our DFT code, with a search for lower electronic states, 2 runs (96 to 120 atoms): 58 to 282 s each on 16 vCPUs (AMD EPYC, Intel Xeon).", "RPBE single point on a slab in our DFT code, with a search for lower electronic states, 2 runs (96 to 120 atoms): 39 to 59 s each on 16 vCPUs (AMD EPYC).", "searches for saddles and their ends with a learned potential, and not DFT (120 atoms): 14 s on one shared H100.", "rev-vdW-DF2 force constants of an adsorbate by finite differences in our DFT code, 4 runs (120 atoms): 1,571 to 1,669 s each on 16 vCPUs (AMD EPYC, Intel Xeon)."]}